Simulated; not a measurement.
{"subject": "Diffusion of one Rh adatom at an A step (with a square microfacet), with Bi in every second site of its edge, of Rh(111)", "series": ["Rh adatoms at an A step (with a square microfacet) of Rh(111), with a solute in its edge, in which the solute changes"], "substrate": "The cell has Bi₂Rh₇₈ and one adatom, in 10.69 × 11.02 Å at 90°, and is 24.1 Å high. It was cut from the fcc crystal (a = 3.780 Å in PBEsol), with close-packed rows along x, and its lowest 40 atoms are held. The slab is the vicinal (3 2 2) face, whose straight steps have no kinks and lie only four or five rows apart. The added element's arrangement is a chosen model, and wasn't compared with others, such as mixed, clustered or misfitted ones. The clean slab was relaxed in each semilocal method, also from one random shake, which found nothing lower by over 0.02 eV. No other reconstruction was tried, whatever the real face does.", "method": {"PBEsol": "Plane-wave PAW in the DFT code, with a cutoff of 420 eV (the middle of a smooth one), 3 × 3 k-points centred on Γ, Gaussian smearing of 0.15 eV extrapolated to zero, and a dipole correction. Spin is collinear, with a free moment. Each site and saddle is converged to 0.03 eV/Å on DFT's own forces, and each saddle's DFT curvature along its path is negative or nearly zero, unless a doubt says otherwise. Forces had an SCF tolerance of 1e-6 eV an atom, which is looser than the default. Each energy had the default, and the program's search for lower electronic states. In a magnetic slab that search keeps the order of the slab's moments.", "r²SCAN+rVV10": "Converged in the same way at its own lattice constant (+0.2%), with a cutoff of 450 eV. PBEsol's points didn't give its barriers, so it had a search of its own, from those paths.", "RPBE": "Converged in the same way at its own lattice constant (+1.9%), with a cutoff of 420 eV. Its points began at PBEsol's, and it had no search of its own for other sites or paths.", "search": "The learned potential PET-MAD-S v1.6.0, corrected to this case's 45 PBEsol points, proposed the structures. From 24 unlike places it found 8 sites and traced 7 paths between sites, and 4 exchanges with one surface atom, of which DFT followed the lowest if it came within about 0.6 eV of the hops. Every energy here is DFT's, but which sites a saddle joins, and the stability of each point in other directions, rest on that corrected potential.", "left_out": "The energies have no zero-point or thermal part, and no spin–orbit coupling. The cell is neutral, and the surface has no defects but those named."}, "known_errors": ["Against 5 measured barriers along steps, r²SCAN+rVV10's median error is 35% (0.27 eV), and against 10 measured Ehrlich–Schwoebel barriers it is 0.15 eV (120% of their mean size), with 0.68 eV the worst. PBEsol's are 39% and 136%, and RPBE's 30% and 98%. Always guessing the median measured value would err by 18% and 0.05 eV (44%), so both miss our marks. It was noticed afterwards that one measured descent probably counts from a trap at the step's brink. Counted so, r²SCAN+rVV10's median error falls to 0.10 eV (85%), which still misses. Real steps have kinks, at which descent can be easier. On flat faces, mostly of metals, r²SCAN+rVV10's barriers have a median error of 26% against 87 measurements, which misses our mark of 20%.", "Against 26 measured adsorption energies of metal atoms, nearly all on metals, r²SCAN+rVV10's median error is 26% (0.53 eV; always guessing the measured median gives 15%), and it binds too strongly in 21. That misses our mark of 10%.", "A harder search from other starts, begun on another potential, was made for 7 random cases of this sort (1 slower one had not ended, and may do worse). It changed none of 27 barriers by over 0.03 eV, and 1 more had a value in only one of the searches. Rearranged structures are only met by chance, and it met one over 0.1 eV below the usual search's lowest in none of those cases.", "In 4 random cases at steps, one more layer with a finer k-mesh and more vacuum changed barriers by a mean of 0.02 eV (4% of their mean size) and at most 0.05 eV, and adsorption energies by a mean of 0.01 eV (1% or less of their mean size) and at most 0.01 eV. It changed one case's Ehrlich–Schwoebel barriers by more, from +0.09 to -0.06 eV by a hop, and from -0.07 to -0.16 by exchange. Wider terraces weren't tried. "], "meanings": "An adsorption energy is from the clean slab and the free atom, and is negative where the atom binds. The terrace's hop runs along the step, between the first and second rows behind the edge's own. A barrier for descending counts from the lowest site at the brink, or from the terrace's if the brink has none. An Ehrlich–Schwoebel barrier is the descent's saddle less that of the terrace's hop. In an exchange the adatom takes the place of an atom of the edge, and pushes it out to the step's foot. Exchange on the terrace and along the foot isn't covered, though on some (100) faces it is the terrace's easier move. Here the descents count from the brink in PBEsol and RPBE, but from the terrace in r²SCAN+rVV10, so those barriers aren't like for like.", "doubts": ["Some of these results are doubtful; see the notes after them."], "energies_eV": {"barrier for hopping on the terrace": {"PBEsol": 0.131, "r²SCAN+rVV10": 0.12, "RPBE": 0.119}, "barrier for hopping along the step's foot": {"PBEsol": 0.661, "r²SCAN+rVV10": 0.622, "RPBE": 0.567}, "barrier for descending by a hop": {"PBEsol": 1.278, "r²SCAN+rVV10": 1.359, "RPBE": 1.028}, "Ehrlich–Schwoebel barrier, by a hop": {"PBEsol": 1.255, "r²SCAN+rVV10": 1.239, "RPBE": 1.022}, "barrier for descending by exchange": {"PBEsol": 0.261, "r²SCAN+rVV10": 0.458, "RPBE": 0.219}, "Ehrlich–Schwoebel barrier, by exchange": {"PBEsol": 0.239, "r²SCAN+rVV10": 0.338, "RPBE": 0.212}, "energy at the step's foot, from the terrace": {"PBEsol": -1.059, "r²SCAN+rVV10": -0.964, "RPBE": -0.81}, "adsorption energy at the step's foot": {"PBEsol": -5.913, "r²SCAN+rVV10": -5.058, "RPBE": -4.38}, "adsorption energy in the rearranged structure": {"PBEsol": -6.987}}, "agreement_between_methods": ["The barrier for hopping along the step's foot spans 0.094 eV among these 3 methods, or 15% of their mean size.", "The adsorption energy at the step's foot spans 1.533 eV among these 3 methods, or 30% of their mean size.", "Of descent by a hop and descent by exchange, descent by exchange is lower in PBEsol, r²SCAN+rVV10 and RPBE.", "They agree on the sign of each energy that more than one of them gives."], "rates_per_second": {"about": "At 25, 100, 250 and 400 °C, for crossing one copy of that saddle from the site that its barrier counts from, by transition-state theory with no tunnelling or recrossing. Every method takes PBEsol's prefactors, which treat the adatom alone, on a held slab, as a quantum harmonic oscillator. The prefactors haven't been checked against measurements, and an error of 0.1 eV in a barrier changes a rate 49-fold at 25 °C and 5.6-fold at 400 °C.", "hopping on the terrace": {"prefactor": "3.9e12, 3.9e12, 3.9e12, 3.9e12 (assumed to be that for hopping along the step's foot, so these rates may be tenfold off or more)", "note": "The barrier is under 3 kT from 250 °C in PBEsol, r²SCAN+rVV10 and RPBE. The motion is then no longer by separate hops, and the rate is only a scale.", "PBEsol": "2.4e10, 6.6e10, 2.1e11, 4.0e11", "r²SCAN+rVV10": "3.7e10, 9.3e10, 2.7e11, 4.9e11", "RPBE": "3.8e10, 9.6e10, 2.8e11, 5.0e11", "fastest_over_slowest": "1.6, 1.5, 1.3, 1.2"}, "hopping along the step's foot": {"prefactor": "3.9e12, 3.9e12, 3.9e12, 3.9e12 (from vibrations of 3.4, 4.0 and 5.4 THz at the site, and 3.6 and 5.4 THz across the saddle)", "PBEsol": "2.6e1, 4.6e3, 1.7e6, 4.3e7", "r²SCAN+rVV10": "1.2e2, 1.5e4, 3.9e6, 8.5e7", "RPBE": "1.0e3, 8.5e4, 1.3e7, 2.2e8", "fastest_over_slowest": "39, 19, 8, 5.1"}, "descending by a hop": {"prefactor": "1.8e12, 1.8e12, 1.8e12, 1.8e12 (from vibrations of 1.9, 2.9 and 6.0 THz at the site, and 3.3 and 5.6 THz across the saddle)", "PBEsol": "4.6e-10, 1.0e-5, 8.9e-1, 4.9e2", "r²SCAN+rVV10": "1.9e-11, 8.0e-7, 1.5e-1, 1.2e2", "RPBE": "7.7e-6, 2.4e-2, 2.3e2, 3.7e4", "fastest_over_slowest": "3.9e5, 3.0e4, 1.5e3, 3.0e2"}, "descending by exchange": {"prefactor": "3.9e12, 3.9e12, 3.9e12, 3.9e12 (assumed to be that for hopping along the step's foot, so these rates may be tenfold off or more)", "PBEsol": "1.5e8, 1.2e9, 1.2e10, 4.3e10", "r²SCAN+rVV10": "7.1e4, 2.5e6, 1.5e8, 1.4e9", "RPBE": "7.8e8, 4.3e9, 3.0e10, 8.9e10", "fastest_over_slowest": "1.1e4, 1.7e3, 2.0e2, 62"}}, "sites_and_saddles_in_PBEsol": {"terrace site": {"nearest_neighbours_A": "1 Rh at 2.45, 1 Rh at 2.46, 1 Rh at 2.48", "distance_beyond_the_edge's_row_A": -3.82, "height_over_the_edge's_row_A": 1.96, "most_displaced_atom_of_the_slab": "Rh, by 0.06 Å", "adatom's_Bader_charge_e": 0.0, "adatom's_Hirshfeld_moment_muB": 0.0, "change_in_the_work_function_eV": -0.31, "atoms_around_the_adatom_A": "Rh 0.00 0.00 0.00; Rh -1.36 0.35 -2.01; Rh 1.37 0.35 -2.01; Rh 0.00 -1.91 -1.58; Rh 0.02 2.59 -2.50; Rh -2.67 -1.89 -1.60; Rh 2.69 -1.90 -1.60"}, "saddle on the terrace": {"energy_over_the_terrace_site_eV": 0.131, "nearest_neighbours_A": "1 Rh at 2.39, 1 Rh at 2.40, 1 Rh at 2.85", "distance_beyond_the_edge's_row_A": -3.39, "height_over_the_edge's_row_A": 1.88, "most_displaced_atom_of_the_slab": "Rh, by 0.21 Å", "adatom's_Bader_charge_e": -0.01, "adatom's_Hirshfeld_moment_muB": 0.0, "change_in_the_work_function_eV": -0.29, "adatom's_rough_share_of_the_motion_along_the_path": 0.96, "atoms_around_the_adatom_A": "Rh 0.00 0.00 0.00; Rh 0.75 0.87 -2.09; Rh -0.74 -1.61 -1.62; Rh -1.91 0.74 -1.99; Rh 1.98 -1.42 -1.58; Rh 0.71 -3.73 -1.17; Rh -3.34 -1.44 -1.63; Rh -0.62 3.04 -2.53; Rh 3.40 0.77 -2.06; Rh 0.72 -1.19 -3.88"}, "site at the brink": {"energy_over_the_terrace_site_eV": 0.109, "nearest_neighbours_A": "2 Rh at 2.43, 1 Rh at 2.57", "distance_beyond_the_edge's_row_A": -1.76, "height_over_the_edge's_row_A": 1.96, "most_displaced_atom_of_the_slab": "Rh, by 0.07 Å", "adatom's_Bader_charge_e": -0.04, "adatom's_Hirshfeld_moment_muB": 0.0, "change_in_the_work_function_eV": -0.29, "atoms_around_the_adatom_A": "Rh 0.00 0.00 0.00; Rh 1.39 0.12 -2.00; Rh -1.39 0.12 -2.00; Rh 0.00 -2.07 -1.53; Rh 0.00 2.33 -2.44; Bi -2.68 -2.41 -1.20; Bi 2.68 -2.41 -1.20"}, "saddle of the descent by a hop": {"energy_over_the_terrace_site_eV": 1.387, "nearest_neighbours_A": "1 Rh at 2.34, 1 Bi at 2.56", "distance_beyond_the_edge's_row_A": 1.0, "height_over_the_edge's_row_A": 1.92, "most_displaced_atom_of_the_slab": "Bi, by 0.16 Å", "adatom's_Bader_charge_e": -0.11, "adatom's_Hirshfeld_moment_muB": 0.27, "cell's_moment_muB": 0.42, "change_in_the_work_function_eV": -0.26, "adatom's_rough_share_of_the_motion_along_the_path": 0.98, "atoms_around_the_adatom_A": "Rh 0.00 0.00 0.00; Rh 0.90 0.62 -2.07; Bi -1.92 0.30 -1.66; Rh -0.46 2.83 -2.52; Bi 3.54 0.34 -1.70; Rh 0.89 -1.44 -3.78"}, "saddle of the descent by exchange": {"energy_over_the_terrace_site_eV": 0.37, "nearest_neighbours_A": "1 Rh at 2.39, 1 Rh at 2.46, 1 Bi at 2.73", "distance_beyond_the_edge's_row_A": -1.01, "height_over_the_edge's_row_A": 1.95, "most_displaced_atom_of_the_slab": "Bi, by 0.14 Å", "adatom's_Bader_charge_e": -0.1, "adatom's_Hirshfeld_moment_muB": 0.0, "change_in_the_work_function_eV": -0.29, "adatom's_rough_share_of_the_motion_along_the_path": 0.77, "atoms_around_the_adatom_A": "Rh 0.00 0.00 0.00; Rh -0.34 0.93 -2.18; Rh 1.01 -1.44 -1.72; Bi -1.73 -1.71 -1.25; Rh 2.33 0.85 -2.13; Rh -3.01 0.86 -2.16; Rh -0.35 -1.16 -3.95; Rh 1.01 3.10 -2.60"}, "site at the step's foot": {"energy_over_the_terrace_site_eV": -1.059, "nearest_neighbours_A": "1 Rh at 2.52, 1 Rh at 2.55, 1 Rh at 2.57, 1 Rh at 2.63, 1 Bi at 2.70", "distance_beyond_the_edge's_row_A": 2.39, "height_over_the_edge's_row_A": -0.09, "most_displaced_atom_of_the_slab": "Bi, by 0.23 Å", "adatom's_Bader_charge_e": -0.09, "adatom's_Hirshfeld_moment_muB": 0.0, "change_in_the_work_function_eV": -0.11, "atoms_around_the_adatom_A": "Rh 0.00 0.00 0.00; Rh -1.31 0.31 -2.13; Rh 1.40 0.31 -2.11; Rh 0.05 -1.94 -1.69; Rh -1.24 2.29 -0.38; Bi 1.47 2.26 0.15; Rh 0.07 2.59 -2.62; Rh -2.62 -1.95 -1.72; Rh 2.74 -1.94 -1.72"}, "saddle along the step's foot": {"energy_over_the_terrace_site_eV": -0.399, "nearest_neighbours_A": "1 Rh at 2.44, 1 Rh at 2.48, 1 Bi at 2.73, 1 Rh at 2.79", "distance_beyond_the_edge's_row_A": 2.89, "height_over_the_edge's_row_A": -0.17, "most_displaced_atom_of_the_slab": "Bi, by 0.13 Å", "adatom's_Bader_charge_e": -0.08, "adatom's_Hirshfeld_moment_muB": 0.0, "change_in_the_work_function_eV": -0.11, "adatom's_rough_share_of_the_motion_along_the_path": 0.92, "atoms_around_the_adatom_A": "Rh 0.00 0.00 0.00; Rh 0.42 0.84 -2.25; Rh -0.97 -1.47 -1.74; Bi 0.42 2.70 0.07; Rh 1.72 -1.41 -1.68; Rh -2.25 0.81 -2.08; Rh -2.24 2.83 -0.38; Rh 3.09 0.82 -2.12; Rh 0.41 -3.70 -1.28; Rh -0.92 3.09 -2.63"}, "rearranged structure": {"energy_over_the_terrace_site_eV": -2.134, "nearest_neighbours_A": "1 Rh at 2.58, 1 Rh at 2.59, 2 Rh at 2.61, 1 Rh at 2.62, 1 Rh at 2.64, 1 Rh at 2.67, 1 Bi at 2.78", "distance_beyond_the_edge's_row_A": -0.02, "height_over_the_edge's_row_A": -0.03, "most_displaced_atom_of_the_slab": "Bi, by 2.49 Å, with its neighbours 1 Rh at 2.75, 3 Rh at 2.78, 1 Rh at 2.79 Å", "adatom's_Bader_charge_e": -0.13, "adatom's_Hirshfeld_moment_muB": 0.0, "change_in_the_work_function_eV": -0.03, "atoms_around_the_adatom_A": "Rh 0.00 0.00 0.00; Rh 2.58 -0.03 0.01; Rh 1.33 0.20 -2.22; Rh -1.36 2.19 -0.42; Rh -1.37 0.21 -2.21; Rh 1.34 2.21 -0.42; Rh -2.63 -0.02 0.04; Rh 0.02 -2.05 -1.71; Bi -1.29 -2.36 0.69; Rh -0.02 2.50 -2.68; Rh 2.66 -2.07 -1.68; Rh -2.71 -2.06 -1.69"}}, "clean_surface": {"work_function_eV": {"PBEsol": 4.79, "r²SCAN+rVV10": 4.78, "RPBE": 4.51}, "largest_Hirshfeld_moment_of_an_atom_muB": {"PBEsol": 0.0, "r²SCAN+rVV10": 0.73, "RPBE": 0.0}}, "free_atom": {"moment_muB": {"PBEsol": 3.0, "r²SCAN+rVV10": 3.0, "RPBE": 3.0}}, "notes_on_the_results": {"doubts": ["The search met a structure in which the atom has gone beneath the surface, or displaced or reacted with its atoms, and which is 1.07 eV lower in PBEsol and 1.06 eV lower in r²SCAN+rVV10. So any barriers are those of a metastable adatom. In PBEsol that structure is the exchange's end.", "The clean slab is magnetic in r²SCAN+rVV10 (up to 0.73 μB on an atom), but not in PBEsol and RPBE. That magnetism may be an error of the functional, which its values then carry."]}, "run_times": ["r²SCAN+rVV10 relaxation of a bulk metal in the DFT code (1 atoms): 9 s on 8 vCPUs (AMD EPYC).", "r²SCAN+rVV10 relaxation of a clean slab (80 atoms): 2,061 s on 16 vCPUs (AMD EPYC).", "PBEsol relaxation of a bulk metal in the DFT code (1 atoms): 8 s on 8 vCPUs (AMD EPYC).", "PBEsol relaxation of a clean slab, 2 runs (80 atoms): 184 to 394 s each on 16 vCPUs (AMD EPYC).", "search for sites and paths on the learned potential PET-MAD-S v1.6.0 (81 atoms): 590 s on 8 vCPUs (AMD EPYC).", "PBEsol single points that steer the search in the DFT code, 11 runs (81 atoms): 75 to 287 s each on 16 vCPUs (AMD EPYC, Intel Xeon).", "search for sites and paths on the learned potential PET-MAD-S v1.6.0, corrected to the DFT points so far, 8 runs (81 atoms): 284 to 830 s each on 8 vCPUs (AMD EPYC, Intel Xeon).", "PBEsol points that settle a minimum, and its search for lower states, in the DFT code, 5 runs (81 atoms): 351 to 637 s each on 16 vCPUs (AMD EPYC).", "PBEsol points that settle a saddle, and its search for lower states, in the DFT code, 5 runs (81 atoms): 500 to 1,622 s each on 16 vCPUs (AMD EPYC, Intel Xeon).", "PBEsol single point of a clean slab, with the search for lower states, in the DFT code (80 atoms): 439 s on 16 vCPUs (Intel Xeon).", "PBEsol states of a free atom in the DFT code (1 atoms): 15 s on 8 vCPUs (AMD EPYC).", "PBEsol single points for the adatom's vibrations in the DFT code, 6 runs (81 atoms): 143 to 1,021 s each on 16 vCPUs (AMD EPYC, Intel Xeon).", "r²SCAN+rVV10 single point of a clean slab, with the search for lower states, in the DFT code (80 atoms): 578 s on 16 vCPUs (AMD EPYC).", "r²SCAN+rVV10 states of a free atom in the DFT code (1 atoms): 35 s on 8 vCPUs (AMD EPYC).", "r²SCAN+rVV10 points that settle a minimum, and its search for lower states, in the DFT code, 4 runs (81 atoms): 743 to 1,829 s each on 16 vCPUs (AMD EPYC, Intel Xeon).", "r²SCAN+rVV10 points that settle a saddle, and its search for lower states, in the DFT code, 5 runs (81 atoms): 847 to 2,247 s each on 16 vCPUs (AMD EPYC, Intel Xeon).", "r²SCAN+rVV10 single points that steer the search in the DFT code, 5 runs (81 atoms): 615 to 1,508 s each on 16 vCPUs (AMD EPYC).", "RPBE relaxation of a bulk metal in the DFT code (1 atoms): 8 s on 8 vCPUs (AMD EPYC).", "RPBE relaxation of a clean slab, 2 runs (80 atoms): 257 to 472 s each on 16 vCPUs (AMD EPYC, Intel Xeon).", "RPBE single point of a clean slab, with the search for lower states, in the DFT code (80 atoms): 501 s on 16 vCPUs (Intel Xeon).", "RPBE states of a free atom in the DFT code (1 atoms): 13 s on 8 vCPUs (AMD EPYC).", "RPBE points that settle a minimum, and its search for lower states, in the DFT code, 3 runs (81 atoms): 400 to 682 s each on 16 vCPUs (AMD EPYC).", "RPBE points that settle a saddle, and its search for lower states, in the DFT code, 5 runs (81 atoms): 441 to 1,025 s each on 16 vCPUs (AMD EPYC, Intel Xeon)."]}